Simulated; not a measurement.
{"formula": "V2RhPd2Pt", "space_group": "Pmc2_1", "property": "plasma frequency and Fermi velocity", "method": {"name": "r²SCAN", "program": "The DFT code and BoltzTraP2 26.3.1", "known_error": "In our tests on 28 metals, its plasma frequencies missed the measured ones by 13% in the median and were mostly too high, most of all in the magnets Fe and FeSn, at 1.7 and 2.6 times the measured."}, "notes": ["BoltzTraP2 interpolated the bands from 1230 irreducible k-points. The sums over the Fermi surface are at 300 K, without spin–orbit coupling. The plasma frequency is Drude's, unscreened. All electrons are taken to have one mean free path λ, which isn't calculated. Correlations that make electrons heavier are left out.", "These are the figures of the magnetic order that is given, and can change much with that order.", "The remaining notes are on the crystal's structure and ground state.", "r²SCAN can give a metal moments that are too large, or that the real one lacks, and can choose the wrong order.", "r²SCAN's large moments on V made several metals' volumes over 5% too large in our tests."], "caution": "The crystal's structure or ground state is in some doubt; see the notes after the results.", "structure": {"cell": {"a": 3.86, "b": 8.188, "c": 5.443}, "sites": [["V", "2a", 0, 0.1661, 0], ["V", "2b", 0.5, 0.3482, 0.275], ["Rh", "2a", 0, 0.4845, 0.0274], ["Pd", "2a", 0, 0.1706, 0.5001], ["Pd", "2b", 0.5, 0.0107, 0.2477], ["Pt", "2b", 0.5, 0.3314, 0.7717]], "relaxed_in": "r²SCAN", "starting_structure": "a calculated one from the Alexandria database"}, "values": {"plasma_frequency_eV": 2.0, "rms_fermi_velocity_1e5_m_per_s": 1.69, "resistivity_times_mean_free_path_1e-16_ohm_m2": 22.9, "lowest_plasma_frequency_eV": 1.42, "highest_plasma_frequency_eV": 2.6, "resistivity_times_mean_free_path_along_best_axis_1e-16_ohm_m2": 14.3, "resistivity_times_mean_free_path_along_worst_axis_1e-16_ohm_m2": 38.3}, "ground_state": {"method": "r²SCAN", "program": "dft", "energy_above_hull_meV_per_atom": 51, "magnetic_order": "antiferromagnetic"}, "notes_on_the_results": {"notes": ["The plasma frequency is 2.60 eV along c, 1.79 along a and 1.42 along b, with a root mean square of 2.00. On their own k-mesh, these sums have 0.77 states per eV and atom at the Fermi level.", "The resistivity times λ is 14.3 × 10⁻¹⁶ Ω m² along c, 28.5 along a and 38.3 along b, with a harmonic mean of 22.9.", "The remaining notes are on the crystal's structure and ground state.", "In its magnetic order, a distortion shifts atoms by up to 0.01 Å, which is averaged out in the structure that is given."]}, "run_times": {"this_property": ["r²SCAN single point with band energies, 15 runs (24 atoms, 280 k-points, spin-polarised): from 3.1 min to 8.6 min (both of those: bands at 160 k-points) on 16 vCPUs, summing to 87 min.", "BoltzTraP2, band interpolation and Boltzmann transport, 4 runs (24 atoms, 34 bands): from 5 s (72 irreducible k-points) to 15 s (1,230 irreducible k-points) on 4 vCPUs (AMD EPYC), summing to 33 s.", "Together these used 23 vCPU-hours."]}}